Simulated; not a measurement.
{"formula": "SrCoZn2Ga", "space_group": "P4/mmm", "property": "surface energy and work function", "of": {"face": "(1 1 0)", "termination": "half a plane of Zn, with SrCoGa at 1.65 Å beneath it as cut"}, "method": {"name": "r²SCAN on a slab", "program": "dft", "known_error": "In our r²SCAN tests on four faces of Fe and Ni, work functions were 0.25 to 1.0 eV too low, and Fe's mean surface energy matched measurement; other magnets' are untested."}, "notes": ["The slab was started in the crystal's magnetic order, and no other was tried at the face.", "The surface stress is rough: in our test on one face of a metal, it went from 0.8 to 1.9 N/m with the mesh and the thickness.", "The moments are sizes, for each element's outermost atoms, however deep those lie. Each is within a sphere whose radius is about 0.4 of its atom's shortest bond, so a change in that bond at the face changes the value by that alone.", "The cut leaves half of one plane on each side, and a face that ends in a whole plane can have very different values.", "The cut breaks 13.4 Sr–Zn (3.26 Å), 6.7 Co–Zn (2.34 Å) and 6.7 Sr–Ga (3.30 Å) bonds per nm², for the two new faces together.", "The slab is bare and stoichiometric. A learned potential (PET-OMat) chose its cut and starting positions, from which r²SCAN relaxed it, with its middle held. A reconstruction may have been missed, and no other thickness was tried.", "The remaining notes are on the crystal's structure and ground state.", "r²SCAN puts the magnetic metals Cr, Fe and Co too low in energy beside many of their compounds, so one that has been made can seem unstable, most of all where that element is among its competing phases.", "r²SCAN can give a metal moments that are too large, or that the real one lacks, and can choose the wrong order."], "values": {"surface_energy_J_per_m2": 1.03, "work_function_eV": 3.58, "tensile_surface_stress_averaged_over_directions_N_per_m": 0.1, "outer_atoms_move_out_from_slab_middle_A": {"Zn": -0.45}, "moment_within_spheres_of_topmost_atoms_μB": {"Co": {"least": 0.78, "greatest": 1.51}}, "their_moment_within_spheres_in_the_crystal_μB": {"Co": 0.86}}, "structure": {"cell": {"a": 4.67, "c": 4.536}, "sites": [["Sr", "1a", 0, 0, 0], ["Co", "1d", 0.5, 0.5, 0.5], ["Zn", "2e", 0, 0.5, 0.5], ["Ga", "1c", 0.5, 0.5, 0]], "relaxed_in": "r²SCAN", "starting_structure": "a calculated one from the Alexandria database", "slab": {"atoms": 40, "thickness_A": 13.2, "surface_cell": {"a": 6.6, "b": 9.07, "gamma": 90.0}}}, "ground_state": {"method": "r²SCAN", "program": "dft", "energy_above_hull_meV_per_atom": 102, "magnetic_order": "antiferromagnetic"}, "notes_on_the_results": {"notes": ["Another cut of this face gives 1.08 J/m², as the mean of its two sides."]}, "run_times": {"this_property": ["The learned potential PET-OMat, first guess at the structure, which DFT may not use (10 atoms): 10 s on 4 vCPUs (AMD EPYC).", "The learned potential PET-OMat, screening and relaxations of candidate slabs, 3 runs (at most 96 atoms): from 84 s (1 face) to 6.3 min (12 faces) on 16 vCPUs (AMD EPYC), summing to 9.3 min.", "r²SCAN relaxation in a fixed cell, 6 runs (spin-polarised, cell with vacuum): from 34 s to 3.3 min (both of those: 30 atoms, 36 k-points, 4 steps) on 16 vCPUs, summing to 11 min.", "r²SCAN single point, 9 runs (spin-polarised): from 50 s (10 atoms, 1,215 k-points) to 5.2 min (30 atoms, 81 k-points, cell with vacuum) on 16 vCPUs, summing to 20 min.", "Together these used 11 vCPU-hours.", "These runs were for 6 cuts of its faces together."]}}